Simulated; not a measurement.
{"formula": "SrAg3Ge", "space_group": "I4mm", "property": "Bader charges", "method": {"name": "r²SCAN, with Bader's analysis of the density", "program": "our DFT code", "known_error": "In our tests on over 100 crystals, our DFT code's and VASP's mean charges of an element differed by 0.01 e in the median, and by about 0.3 e at most, in perchlorates, where our DFT code's match a calculation with all the electrons."}, "notes": ["A Bader charge is not an oxidation state: in a salt it's usually smaller, and in an alloy it also counts how the atoms share the space.", "Our own script averages the atoms' charges, and gives any maximum of the density on a bond between two like atoms of a non-metal or metalloid to those atoms.", "Electrons between the atoms, as in an electride, count as an atom's unless the density has a maximum there."], "caution": "The crystal's structure or ground state is in some doubt; see the notes after the results.", "values": {"mean_charges_e": {"Sr": 1.45, "Ag": -0.37, "Ge": -0.34}, "mean_basin_volumes_Å3": {"Sr": 20.1, "Ag": 23.6, "Ge": 22.2}}, "structure": {"cell": {"a": 4.784, "c": 9.884}, "sites": [["Sr", "2a", 0, 0, 0], ["Ag", "2a", 0, 0, 0.3864], ["Ag", "4b", 0, 0.5, 0.2413], ["Ge", "2a", 0, 0, 0.6442]], "relaxed_in": "r²SCAN", "starting_structure": "a calculated one from the Alexandria database"}, "ground_state": {"method": "r²SCAN", "program": "our DFT code", "energy_above_hull_meV_per_atom": 84, "magnetic_order": "none"}, "notes_on_the_results": {"notes": ["The remaining notes are on the crystal's structure and ground state.", "Another structure of this formula, one built by analogy with a form of SrAu₃Ge, in space group P4/nmm, lies 32 meV per atom below the crystal."]}, "run_times": {"this_property": ["Our DFT code, r²SCAN single point with Bader charges (5 atoms, 864 k-points): 23 s on 4 vCPUs (Intel Xeon)."]}}